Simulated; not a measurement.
{"formula": "C17H12F4O", "space_group": "P-1", "property": "electric field gradients and quadrupole couplings", "method": {"name": "r²SCAN+rVV10", "program": "dft", "known_error": "In our tests on 74 crystals, 83 quadrupole couplings of various elements lay typically 10% from the measured ones, and within 25% four times in five, though small ones can be far off."}, "notes": ["The gradients are for atoms at rest. Vzz is the tensor's principal value of largest size. A coupling is the size of eQVzz/h, for the isotope's tabulated quadrupole moment Q (Stone, IAEA, INDC(NDS)-0833, 2021). A site's number counts its element's sites in the structure's order.", "Our tests had no ²H. Where water or a CH₃, NH₃ or NH₄ group turns, a measured coupling is an average, and can be far smaller.", "The remaining notes are on the crystal's structure and ground state.", "In a crystal of molecules, the gap in r²SCAN+rVV10 was typically 35 to 45% narrower than by G₀W₀ in our tests."], "caution": "Some of these results are doubtful; see the notes after them.", "structure": {"cell": {"a": 7.546, "b": 8.445, "c": 11.033, "alpha": 98.39, "beta": 109.24, "gamma": 91.38}, "sites": [["C", "2i", 0.0512, 0.2751, 0.0632], ["C", "2i", 0.0994, 0.1127, 0.6522], ["C", "2i", 0.1119, 0.3183, 0.9653], ["C", "2i", 0.1154, 0.3608, 0.1881], ["C", "2i", 0.1312, 0.265, 0.601], ["C", "2i", 0.1621, 0.134, 0.7985], ["C", "2i", 0.2404, 0.4523, -0.0012], ["C", "2i", 0.245, 0.495, 0.2227], ["C", "2i", 0.3035, 0.5385, 0.1232], ["C", "2i", 0.3102, 0.5839, 0.3489], ["C", "2i", 0.3597, 0.7149, 0.6795], ["C", "2i", 0.3637, 0.0324, 0.259], ["C", "2i", 0.3677, 0.6611, 0.4576], ["C", "2i", 0.4244, 0.8045, 0.8036], ["C", "2i", 0.4266, 0.1219, 0.3831], ["C", "2i", 0.4334, 0.7512, 0.5844], ["C", "2i", 0.4383, 0.0691, 0.1656], ["H", "2i", 0.0498, 0.9307, 0.3868], ["H", "2i", 0.0571, 0.362, 0.6346], ["H", "2i", 0.0794, 0.2457, 0.4948], ["H", "2i", 0.1507, 0.0204, 0.8326], ["H", "2i", 0.1767, 0.016, 0.6208], ["H", "2i", 0.2811, 0.304, 0.634], ["H", "2i", 0.2528, 0.6164, 0.655], ["H", "2i", 0.2564, 0.9342, 0.2347], ["H", "2i", 0.3068, 0.1874, 0.8428], ["H", "2i", 0.3687, 0.0954, 0.4563], ["H", "2i", 0.3672, 0.7753, 0.8764], ["H", "2i", 0.3884, -0.001, 0.0687], ["O", "2i", 0.0382, 0.2411, 0.8419], ["F", "2i", 0.0497, 0.3141, 0.2767], ["F", "2i", 0.0756, 0.8502, 0.9655], ["F", "2i", 0.2953, 0.5028, 0.9063], ["F", "2i", 0.4179, 0.6709, 0.1476]], "relaxed_in": "r²SCAN+rVV10", "starting_structure": "a measured one from the Crystallography Open Database"}, "values": {"sites": {"C1": {"Vzz_1e21_V_per_m2": 4.38, "asymmetry": 0.48}, "C2": {"Vzz_1e21_V_per_m2": 0.53, "asymmetry": 0.65}, "C3": {"Vzz_1e21_V_per_m2": -2.05, "asymmetry": 0.88}, "C4": {"Vzz_1e21_V_per_m2": 4.05, "asymmetry": 0.59}, "C5": {"Vzz_1e21_V_per_m2": 0.72, "asymmetry": 0.16}, "C6": {"Vzz_1e21_V_per_m2": 5.16, "asymmetry": 0.04}, "C7": {"Vzz_1e21_V_per_m2": 4.38, "asymmetry": 0.47}, "C8": {"Vzz_1e21_V_per_m2": -0.71, "asymmetry": 0.55}, "C9": {"Vzz_1e21_V_per_m2": 4.12, "asymmetry": 0.57}, "C10": {"Vzz_1e21_V_per_m2": -1.5, "asymmetry": 0.17}, "C11": {"Vzz_1e21_V_per_m2": 2.88, "asymmetry": 0.23}, "C12": {"Vzz_1e21_V_per_m2": 3.2, "asymmetry": 0.01}, "C13": {"Vzz_1e21_V_per_m2": -2.43, "asymmetry": 0.1}, "C14": {"Vzz_1e21_V_per_m2": 3.0, "asymmetry": 0.12}, "C15": {"Vzz_1e21_V_per_m2": 2.85, "asymmetry": 0.26}, "C16": {"Vzz_1e21_V_per_m2": 1.97, "asymmetry": 1.0}, "C17": {"Vzz_1e21_V_per_m2": 3.01, "asymmetry": 0.17}, "H1": {"Vzz_1e21_V_per_m2": 2.75, "asymmetry": 0.03, "isotope": "2H", "quadrupole_coupling_size_MHz": 0.19, "highest_NQR_line_MHz": 0.144}, "H2": {"Vzz_1e21_V_per_m2": 2.81, "asymmetry": 0.03, "isotope": "2H", "quadrupole_coupling_size_MHz": 0.194, "highest_NQR_line_MHz": 0.147}, "H3": {"Vzz_1e21_V_per_m2": 2.83, "asymmetry": 0.02, "isotope": "2H", "quadrupole_coupling_size_MHz": 0.195, "highest_NQR_line_MHz": 0.148}, "H4": {"Vzz_1e21_V_per_m2": 2.68, "asymmetry": 0.07, "isotope": "2H", "quadrupole_coupling_size_MHz": 0.185, "highest_NQR_line_MHz": 0.142}, "H5": {"Vzz_1e21_V_per_m2": 2.72, "asymmetry": 0.03, "isotope": "2H", "quadrupole_coupling_size_MHz": 0.188, "highest_NQR_line_MHz": 0.142}, "H6": {"Vzz_1e21_V_per_m2": 2.77, "asymmetry": 0.03, "isotope": "2H", "quadrupole_coupling_size_MHz": 0.191, "highest_NQR_line_MHz": 0.145}, "H7": {"Vzz_1e21_V_per_m2": 2.88, "asymmetry": 0.06, "isotope": "2H", "quadrupole_coupling_size_MHz": 0.199, "highest_NQR_line_MHz": 0.152}, "H8": {"Vzz_1e21_V_per_m2": 2.8, "asymmetry": 0.06, "isotope": "2H", "quadrupole_coupling_size_MHz": 0.194, "highest_NQR_line_MHz": 0.148}, "H9": {"Vzz_1e21_V_per_m2": 2.66, "asymmetry": 0.09, "isotope": "2H", "quadrupole_coupling_size_MHz": 0.184, "highest_NQR_line_MHz": 0.142}, "H10": {"Vzz_1e21_V_per_m2": 2.88, "asymmetry": 0.07, "isotope": "2H", "quadrupole_coupling_size_MHz": 0.199, "highest_NQR_line_MHz": 0.153}, "H11": {"Vzz_1e21_V_per_m2": 2.88, "asymmetry": 0.06, "isotope": "2H", "quadrupole_coupling_size_MHz": 0.199, "highest_NQR_line_MHz": 0.153}, "H12": {"Vzz_1e21_V_per_m2": 2.91, "asymmetry": 0.05, "isotope": "2H", "quadrupole_coupling_size_MHz": 0.201, "highest_NQR_line_MHz": 0.153}, "O": {"Vzz_1e21_V_per_m2": -19.7, "asymmetry": 0.88, "Vzz_axis": "at 89° to its shortest bond (to C)", "isotope": "17O", "quadrupole_coupling_size_MHz": 12.2, "highest_NQR_line_MHz": 3.28}, "F1": {"Vzz_1e21_V_per_m2": 28.5, "asymmetry": 0.15}, "F2": {"Vzz_1e21_V_per_m2": 28.6, "asymmetry": 0.13}, "F3": {"Vzz_1e21_V_per_m2": 28.6, "asymmetry": 0.13}, "F4": {"Vzz_1e21_V_per_m2": 28.5, "asymmetry": 0.15}}}, "ground_state": {"method": "r²SCAN+rVV10", "program": "dft", "energy_above_hull_meV_per_atom": 318, "magnetic_order": "none"}, "notes_on_the_results": {"notes": ["By Löwdin's projections, O's p orbital along the axis of Vzz holds 1.88 electrons, and the two across it 1.42 each on average. These counts move charge from anions to cations, so they compare only between sites with like neighbours, and to about 0.03 electron. In our tests such counts followed large changes of a gradient, but not always those of about 10%.", "Where the asymmetry is near 1, Vzz's sign and axis say little.", "The remaining notes are on the crystal's structure and ground state.", "Its volume ends 6% smaller than in the measured structure from which it began. The calculation leaves out thermal and zero-point expansion."]}, "run_times": {"this_property": ["r²SCAN+rVV10 single point with electric field gradients (68 atoms, 72 k-points): 36 s on 16 vCPUs (Intel Xeon).", "r²SCAN+rVV10 single point (68 atoms, 72 k-points): 65 s on 16 vCPUs (Intel Xeon).", "Together these used 27 vCPU-minutes."]}}